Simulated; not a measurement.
{"formula": "ScMnCoSi2", "space_group": "I-4m2", "property": "plasma frequency and Fermi velocity", "method": {"name": "r²SCAN", "program": "The DFT code and BoltzTraP2 26.3.1", "known_error": "In our tests on 28 metals, its plasma frequencies missed the measured ones by 13% in the median and were mostly too high, most of all in the magnets Fe and FeSn, at 1.7 and 2.6 times the measured."}, "notes": ["BoltzTraP2 interpolated the bands from 264 irreducible k-points. The sums over the Fermi surface are at 300 K, without spin–orbit coupling. The plasma frequency is Drude's, unscreened. All electrons are taken to have one mean free path λ, which isn't calculated. Correlations that make electrons heavier are left out.", "These are the figures of the magnetic order that is given, and can change much with that order.", "The remaining notes are on the crystal's structure and ground state.", "r²SCAN puts the magnetic metals Cr, Fe and Co too low in energy beside many of their compounds, so one that has been made can seem unstable, most of all where that element is among its competing phases.", "r²SCAN can give a metal moments that are too large, or that the real one lacks, and can choose the wrong order."], "values": {"plasma_frequency_eV": 3.63, "rms_fermi_velocity_1e5_m_per_s": 4.31, "resistivity_times_mean_free_path_1e-16_ohm_m2": 18.0, "lowest_plasma_frequency_eV": 3.0, "highest_plasma_frequency_eV": 4.63, "resistivity_times_mean_free_path_along_best_axis_1e-16_ohm_m2": 11.8, "resistivity_times_mean_free_path_along_worst_axis_1e-16_ohm_m2": 24.3, "spin_polarisation_of_current_percent": 55}, "structure": {"cell": {"a": 3.745, "c": 10.166}, "sites": [["Sc", "2a", 0, 0, 0], ["Mn", "2c", 0, 0.5, 0.25], ["Co", "2d", 0, 0.5, 0.75], ["Si", "4e", 0, 0, 0.3862]], "relaxed_in": "r²SCAN", "starting_structure": "a calculated one from the Open Quantum Materials Database"}, "ground_state": {"method": "r²SCAN", "program": "dft", "energy_above_hull_meV_per_atom": 26, "magnetic_order": "ferromagnetic"}, "notes_on_the_results": {"notes": ["The plasma frequency is 3.00 eV in the ab plane and 4.63 along c, with a root mean square of 3.63.", "The resistivity times λ is 24.3 × 10⁻¹⁶ Ω m² in the ab plane and 11.8 along c, with a harmonic mean of 18.0.", "The mean plasma frequency is 3.19 eV for the majority spin and 1.72 eV for the minority spin, which add in squares. In these sums the two spins have 0.30 and 0.09 states per eV and atom, with root-mean-square velocities of 4.30 and 4.35 × 10⁵ m/s. With one relaxation time, the current's spin polarisation is 55%, in favour of the majority spin."]}, "run_times": {"this_property": ["r²SCAN single point with band energies, 3 runs (5 atoms, 2,304 k-points, spin-polarised): from 11 s (bands at 100 k-points) to 17 s (bands at 320 k-points) on 16 vCPUs (AMD EPYC), summing to 45 s.", "BoltzTraP2, band interpolation and Boltzmann transport, 2 runs (5 atoms, 7 bands): 11 s (100 irreducible k-points) and 12 s (264 irreducible k-points) on 4 vCPUs (AMD EPYC).", "Together these used 14 vCPU-minutes."]}}